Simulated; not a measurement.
{"material": "amorphous SiO₂/largely crystalline HfO₂ with an oxide layer of 75% Mg and 25% Sr", "family": "dipole layers between amorphous silica and largely crystalline hafnia", "design": {"dopant": "Sr", "codopant": "Mg", "share": 75}, "added_cations_1e14_per_cm2": {"Mg": 5.44, "Sr": 1.81}, "method": "Learned potentials made this structure. NEP89 quenched the two films, and PET-MAD relaxed them, and then, with every mass set to 25 u, melted the middle of the stack at 5000 K, held it at 3200 K for 4.5 ps, cooled it to 1400 K in 9 ps and then to 100 K, and relaxed it. r²SCAN at 500 eV (PAW, Γ point, dipole correction) then relaxed it for up to 12 steps, towards 0.12 eV/Å. Atoms tagged 0 stayed where the potentials put them, and those tagged 2 moved as one body. The undoped stacks' and crystalline oxides' values were calculated beforehand in the DFT code, with the same PAW files. A threshold shift is the vacuum step of a blank, which is the same stack with a layer of HfO₂, less this stack's.", "check_against_measurements": "This method missed its check: for six elements, differences between mean shifts were 0.32 V off, where 0.25 was allowed and predicting no change gives 0.44. That supports a large change's direction, and not its size. The other quantities are unchecked. Measured with Sr alone, in other stacks: the most negative of five caps of unknown dose (Kirsch et al., Applied Physics Letters, 2008), whose shifts were 0.25 to 0.6 V in size (Sivasubramani et al., VLSI Symposium 2007).", "limits": "There is no silicon channel, gate metal or fixed charge, and the layer was put at the interface by hand. The potentials have no explicit long-range electrostatics. PET-MAD's energies favour large dipoles more than r²SCAN's do, so it probably exaggerates differences between layers. The slab's free faces can set its gap. The melt's height is fixed by an assumed volume for each oxide, which the added thickness mostly repeats.", "note": "This is one small glass. Its step scatters from glass to glass by 0.6 to 1.2 V, depending on the layer, so only the mean of many is a prediction. A state's shares are as the DFT code divides it among the atoms, and another division would give other shares.", "zero_of_the_shifts": "The blank only adds HfO₂ to HfO₂, which should shift nothing, yet its vacuum step lies 0.26 ± 0.05 V from that of the stack with no layer, for an unknown cause. So the zero of these shifts is unsure by about that much, and those from the blank were mostly more negative than the measured ones.", "threshold_shift_of_all_cells_V": {"mean": -0.595, "standard_error": 0.08, "cells": 128, "mean_from_the_stack_with_no_layer": -0.33}, "r2SCAN": {"vacuum_step_hafnia_less_silica_eV": -0.367, "slab_gap_eV": 4.466, "highest_filled_state_shares": {"O": 0.95, "Si": 0.0, "Hf": 0.05, "Mg": 0.0, "Sr": 0.0}, "lowest_empty_state_shares": {"O": 0.65, "Si": 0.16, "Hf": 0.05, "Mg": 0.11, "Sr": 0.02}, "threshold_shift_V": -0.549, "largest_force_left_eV_per_angstrom": 0.15, "dopants": {"Mg": {"effective_coordination_number": 4.09, "oxygen_bond_angstrom": 2.008, "share_of_its_oxygens_on_Si": 0.45, "share_of_its_oxygens_on_Hf": 0.75}, "Sr": {"effective_coordination_number": 4.85, "oxygen_bond_angstrom": 2.522, "share_of_its_oxygens_on_Si": 0.11, "share_of_its_oxygens_on_Hf": 1.0}}, "Si_O_Si_bridges": 41, "oxygens_on_one_Si": 14, "O_O_bonds": 0}, "structure_from_the_learned_potentials": {"cell_angstrom": [10.5, 10.5, 29.0], "elements": "O O O O O O O O O O Si O O Si O Si O Si Si Si O O Si O Si Si O O O O O O O O O Si Si Si Si O O O O Si Si Si Si O O O O O O Si O Si Si Si O Si Si O O O Si O O O O O O O O O Hf O O Hf O O O O Hf Hf O Hf Hf O O O O O O O Hf Hf Hf O O O Hf O O O O Hf O O O O O Hf Hf O O O O Hf O O O Hf Hf O O Hf Hf O O O Hf O Hf O O Hf Hf O Hf O Hf O O O Mg O O Mg Mg O Sr Sr Mg Mg O O Mg O O O", "tags": "1111110101100110011011001100011111101000000011001010110101000101010000002122121222221111211211111221122111122212122222112121221122222111112122111111111111111111", "positions_angstrom": [[4.568, 4.38, 12.727], [9.13, 8.754, 13.209], [9.749, 10.079, 11.131], [1.522, 0.404, 9.997], [10.055, 4.73, 11.142], [9.646, 0.968, 13.291], [4.453, 9.65, 7.053], [1.117, 9.603, 13.042], [8.537, 1.467, 6.604], [8.639, 6.903, 11.195], [8.837, 7.21, 12.801], [7.376, 3.233, 5.291], [0.946, 4.693, 7.293], [3.942, 2.084, 16.039], [5.705, 0.188, 10.911], [6.876, 3.673, 9.215], [5.668, 2.308, 6.816], [5.231, 9.408, 11.895], [1.768, 1.969, 10.451], [7.638, 4.477, 6.332], [7.545, 4.681, 10.275], [6.906, 2.149, 9.796], [7.037, 1.801, 6.076], [3.736, 7.984, 9.112], [0.333, 2.11, 13.129], [0.015, 10.305, 9.76], [4.227, 7.091, 6.705], [0.634, 2.072, 6.885], [2.06, 8.692, 7.186], [10.148, 6.278, 13.223], [3.492, 6.722, 13.383], [3.993, 5.978, 10.786], [5.9, 9.628, 13.341], [0.581, 2.218, 11.525], [8.572, 7.496, 15.875], [10.15, 5.696, 7.317], [7.26, 6.799, 15.236], [1.544, 3.213, 7.622], [5.978, 0.838, 9.464], [6.539, 0.26, 5.7], [0.088, 8.867, 9.019], [5.784, 6.479, 8.682], [7.687, 3.846, 7.83], [4.573, 2.698, 7.942], [3.501, 5.555, 12.325], [4.82, 7.09, 9.932], [0.469, 8.68, 7.437], [9.09, 5.178, 6.192], [5.6, 8.069, 10.985], [5.279, 3.87, 8.857], [3.639, 9.498, 12.13], [10.352, 9.984, 6.661], [3.144, 1.983, 11.288], [10.078, 9.966, 12.72], [9.738, 0.863, 8.791], [0.325, 4.934, 12.558], [5.798, 6.813, 7.074], [8.942, 5.556, 10.317], [4.536, 1.378, 8.898], [9.944, 0.983, 7.191], [3.575, 8.362, 7.523], [7.462, 6.889, 13.597], [6.461, 5.6, 6.246], [4.083, 3.515, 15.336], [6.073, 9.755, 6.916], [4.546, 2.154, 17.6], [9.519, 5.755, 8.81], [6.605, 8.215, 6.764], [3.15, 3.108, 7.282], [6.627, 10.364, 8.332], [1.504, 2.949, 9.21], [10.481, 7.232, 6.92], [4.617, 1.338, 21.891], [5.975, 7.498, 16.118], [1.115, 8.059, 23.281], [1.112, 9.312, 21.698], [1.097, 7.386, 18.989], [6.364, 5.474, 22.18], [2.909, 10.27, 19.96], [1.117, 6.587, 21.893], [6.363, 4.099, 23.651], [8.111, 9.314, 21.698], [9.864, 5.476, 22.181], [4.616, 2.807, 23.282], [0.806, 4.864, 17.774], [2.62, 1.239, 18.446], [5.006, 9.416, 15.749], [0.886, 2.217, 18.673], [8.114, 6.59, 21.891], [6.229, 2.428, 13.118], [2.872, 5.202, 19.979], [1.118, 4.061, 21.701], [4.789, 5.046, 17.866], [4.733, 10.016, 17.627], [1.237, 4.015, 19.545], [0.914, 9.228, 19.418], [6.794, 1.897, 17.66], [2.866, 1.659, 23.708], [2.864, 4.1, 23.659], [1.571, 10.078, 17.782], [7.997, 4.273, 19.491], [9.86, 1.661, 23.708], [2.866, 6.911, 23.709], [6.356, 2.907, 19.393], [1.621, 1.59, 13.914], [5.825, 3.828, 14.468], [3.047, 2.701, 19.774], [6.364, 9.351, 23.656], [8.115, 1.342, 21.882], [4.615, 6.589, 21.889], [4.604, 0.888, 15.153], [9.862, 0.225, 22.182], [4.589, 3.965, 19.537], [6.363, 6.908, 23.708], [9.864, 6.91, 23.707], [4.621, 9.314, 21.696], [4.612, 4.062, 21.7], [2.864, 0.225, 22.181], [9.884, 5.013, 20.033], [9.891, 10.43, 20.13], [1.114, 1.337, 21.898], [4.815, 9.272, 19.506], [4.616, 8.058, 23.28], [9.385, 8.589, 18.338], [2.865, 9.352, 23.65], [8.114, 2.809, 23.277], [8.73, 9.452, 16.48], [6.321, 0.11, 20.071], [8.115, 4.066, 21.695], [6.369, 1.658, 23.705], [8.114, 8.059, 23.282], [9.863, 4.102, 23.652], [6.367, 0.222, 22.18], [4.34, 7.531, 18.753], [6.916, 5.232, 15.39], [6.083, 6.552, 18.208], [8.093, 9.632, 19.593], [6.247, 5.383, 20.043], [1.114, 2.81, 23.285], [7.96, 0.288, 17.94], [2.865, 5.472, 22.185], [9.86, 9.352, 23.653], [10.16, 0.028, 15.84], [2.403, 1.672, 16.415], [1.607, 10.404, 15.709], [10.444, 3.656, 13.568], [6.723, 2.466, 15.752], [4.884, 2.685, 11.771], [2.67, 8.392, 13.46], [1.918, 4.99, 12.264], [10.412, 2.755, 16.529], [2.694, 6.409, 17.477], [2.564, 0.501, 12.574], [9.943, 6.457, 18.4], [3.078, 9.042, 15.28], [8.016, 5.831, 18.229], [6.556, 0.856, 14.209], [6.689, 8.208, 19.259], [8.438, 3.027, 17.982], [7.009, 10.084, 15.653]]}, "structure_after_r2SCAN": {"cell_angstrom": [10.5, 10.5, 29.0], "elements": "O O O O O O O O O O Si O O Si O Si O Si Si Si O O Si O Si Si O O O O O O O O O Si Si Si Si O O O O Si Si Si Si O O O O O O Si O Si Si Si O Si Si O O O Si O O O O O O O O O Hf O O Hf O O O O Hf Hf O Hf Hf O O O O O O O Hf Hf Hf O O O Hf O O O O Hf O O O O O Hf Hf O O O O Hf O O O Hf Hf O O Hf Hf O O O Hf O Hf O O Hf Hf O Hf O Hf O O O Mg O O Mg Mg O Sr Sr Mg Mg O O Mg O O O", "tags": "1111110101100110011011001100011111101000000011001010110101000101010000002122121222221111211211111221122111122212122222112121221122222111112122111111111111111111", "positions_angstrom": [[4.532, 4.336, 12.65], [9.115, 8.785, 13.18], [9.949, 10.067, 11.201], [1.575, 0.405, 9.862], [10.011, 4.74, 11.099], [9.672, 1.037, 13.29], [4.453, 9.65, 7.053], [1.146, 9.653, 13.298], [8.537, 1.467, 6.604], [8.687, 6.986, 11.083], [8.871, 7.249, 12.694], [7.376, 3.233, 5.291], [0.946, 4.693, 7.293], [3.671, 1.777, 15.768], [5.728, 0.089, 10.863], [6.876, 3.673, 9.215], [5.668, 2.308, 6.816], [5.127, 9.326, 11.785], [1.786, 1.927, 10.428], [7.638, 4.477, 6.332], [7.516, 4.711, 10.26], [6.882, 2.157, 9.822], [7.037, 1.801, 6.076], [3.736, 7.984, 9.112], [0.33, 2.193, 12.993], [0.064, 10.314, 9.756], [4.227, 7.091, 6.705], [0.634, 2.072, 6.885], [2.06, 8.692, 7.186], [10.221, 6.369, 13.109], [3.499, 6.71, 13.218], [3.947, 5.872, 10.668], [5.754, 9.423, 13.266], [0.518, 2.213, 11.393], [8.63, 7.11, 15.639], [10.15, 5.696, 7.317], [7.292, 6.494, 14.98], [1.544, 3.213, 7.622], [5.978, 0.838, 9.464], [6.539, 0.26, 5.7], [0.088, 8.867, 9.019], [5.784, 6.479, 8.682], [7.687, 3.846, 7.83], [4.573, 2.698, 7.942], [3.474, 5.494, 12.224], [4.781, 7.025, 9.894], [0.469, 8.68, 7.437], [9.09, 5.178, 6.192], [5.546, 7.97, 10.965], [5.279, 3.87, 8.857], [3.545, 9.53, 12.003], [10.352, 9.984, 6.661], [3.148, 1.974, 11.278], [10.139, 10.008, 12.822], [9.738, 0.863, 8.791], [0.305, 4.963, 12.486], [5.798, 6.813, 7.074], [8.918, 5.583, 10.29], [4.536, 1.378, 8.898], [9.944, 0.983, 7.191], [3.575, 8.362, 7.523], [7.48, 6.793, 13.377], [6.461, 5.6, 6.246], [3.839, 3.243, 15.138], [6.073, 9.755, 6.916], [4.264, 1.816, 17.333], [9.519, 5.755, 8.81], [6.605, 8.215, 6.764], [3.15, 3.108, 7.282], [6.627, 10.364, 8.332], [1.504, 2.949, 9.21], [10.481, 7.232, 6.92], [4.503, 0.933, 21.535], [6.02, 7.219, 15.815], [1.001, 7.654, 22.924], [0.998, 8.908, 21.341], [0.969, 6.94, 18.593], [6.25, 5.069, 21.824], [2.819, 9.893, 19.617], [1.003, 6.182, 21.536], [6.249, 3.694, 23.294], [7.997, 8.91, 21.341], [9.751, 5.071, 21.824], [4.503, 2.402, 22.926], [0.667, 4.462, 17.387], [2.371, 0.903, 18.198], [5.017, 9.079, 15.42], [0.663, 1.87, 18.406], [8.0, 6.185, 21.534], [6.086, 2.265, 12.947], [2.754, 4.86, 19.618], [1.004, 3.656, 21.344], [4.658, 4.711, 17.514], [5.021, 9.854, 17.294], [1.088, 3.695, 19.192], [0.796, 8.754, 19.118], [6.512, 1.33, 17.46], [2.753, 1.254, 23.352], [2.75, 3.695, 23.302], [1.452, 9.652, 17.521], [7.853, 3.83, 19.11], [9.746, 1.256, 23.351], [2.753, 6.506, 23.352], [6.158, 2.494, 19.084], [1.646, 1.818, 13.758], [5.653, 3.561, 14.376], [2.86, 2.357, 19.492], [6.25, 8.946, 23.3], [8.001, 0.938, 21.526], [4.501, 6.184, 21.533], [4.274, 0.633, 14.738], [9.748, -0.18, 21.825], [4.424, 3.581, 19.177], [6.25, 6.503, 23.351], [9.751, 6.506, 23.35], [4.507, 8.909, 21.339], [4.498, 3.657, 21.343], [2.75, -0.18, 21.824], [9.733, 4.626, 19.664], [9.788, 10.001, 19.786], [1.0, 0.932, 21.541], [4.723, 8.942, 19.129], [4.502, 7.654, 22.924], [9.262, 8.149, 18.036], [2.751, 8.947, 23.293], [8.001, 2.404, 22.92], [8.643, 9.12, 16.191], [6.235, -0.247, 19.705], [8.001, 3.662, 21.338], [6.255, 1.253, 23.349], [8.0, 7.654, 22.925], [9.749, 3.697, 23.296], [6.253, -0.183, 21.824], [4.218, 7.331, 18.136], [6.924, 4.933, 15.038], [5.96, 6.182, 17.927], [7.995, 9.185, 19.274], [6.102, 4.983, 19.681], [1.001, 2.405, 22.928], [7.896, -0.14, 17.666], [2.752, 5.067, 21.829], [9.746, 8.947, 23.296], [10.064, -0.298, 15.601], [2.17, 1.256, 16.163], [1.49, 9.908, 15.537], [10.358, 3.706, 13.458], [6.413, 2.109, 15.603], [4.872, 2.764, 11.551], [2.604, 8.337, 13.268], [1.893, 4.96, 12.185], [10.205, 2.33, 16.235], [2.567, 6.026, 17.023], [2.911, 0.658, 12.913], [9.79, 6.05, 17.959], [3.069, 8.688, 15.168], [7.861, 5.39, 17.837], [6.459, 0.697, 14.016], [6.52, 7.774, 19.073], [8.221, 2.518, 17.686], [6.986, 9.875, 15.365]]}, "run_times": ["melt and quench of 2 cells with the learned potential PET-MAD, 64 runs (160 atoms): 2,382 to 5,599 s each on 4 vCPUs (AMD EPYC, Intel Xeon).", "r²SCAN relaxation, 128 runs (160 atoms): 110 to 929 s each on 16 vCPUs (AMD EPYC, Intel Xeon).", "HSE06 single point, 4 runs (160 atoms): 426 to 671 s each on 16 vCPUs (AMD EPYC)."]}